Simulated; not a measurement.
{"formula": "Ni5AlAs2", "space_group": "Immm", "property": "optical response and colour of a metal", "method": {"name": "r²SCAN", "program": "dft", "known_error": "In our tests on 21 metals, its reflectance near 633 nm missed the measured one by 4 percentage points in the median, but by 19 to 28 in copper, TiN and AuAl₂, and in an earlier test by 38 in VN."}, "notes": ["The spectrum is that of independent particles, without local fields or spin–orbit coupling. The free electrons' damping isn't calculated, but taken as 0.1 eV. The transitions between bands are smeared by 0.1 eV, and their lifetimes, which would smooth peaks and dips, are left out.", "A reflectance is a flat surface's at normal incidence, and the colour is that of its mirror reflection in daylight. They and ε are means over polarisations. The film is free-standing and has that mean ε, and the sunlight is AM1.5G. The sphere is far smaller than the wavelength, and a value for a range is a mean over photon energy.", "The lowest plasmon is taken as the first energy at which ε₁ rises through zero with an ε₂ under 2, or under 5 if that zero is sharp. The strongest peak of energy loss can lie far higher. Over 8 eV ε₁ often grazes zero, so the plasmon can be many eV wide, and another zero could have counted. Its energy hasn't been tested against measurement."], "structure": {"cell": {"a": 3.622, "b": 5.01, "c": 11.085}, "sites": [["Ni", "2a", 0, 0, 0], ["Ni", "8l", 0, 0.2507, 0.3848], ["Al", "2d", 0.5, 0, 0.5], ["As", "4i", 0, 0, 0.2084]], "relaxed_in": "r²SCAN", "starting_structure": "a calculated one from the Alexandria database"}, "values": {"unscreened_plasma_energy_of_free_electrons_eV": 4.25, "least_unscreened_plasma_energy_over_polarisations_eV": 3.21, "polarisation_of_plasmon_and_onset": "along a", "lowest_plasmon_eV": 19.47, "interband_onset_eV": null, "reflectance_percent": {"450 nm": 44, "550 nm": 54, "633 nm": 63, "650 nm": 63}, "permittivity_at_633_nm": {"ε1": -8.0, "ε2": 16}, "interband_ε2": {"0.5 eV": 64, "0.75 eV": 58, "1 eV": 36, "1.25 eV": 30, "1.5 eV": 23, "2 eV": 15, "3 eV": 9.7, "5 eV": 9.4}, "plasmonic_quality_−ε1/ε2_at_633_nm": 0.49, "colour_CIELAB": {"L*": 79, "a*": 3, "b*": 11, "C*": 12}, "sunlight_absorbed_by_an_opaque_piece_percent": 39, "daylight_through_a_10_nm_film_percent": 33, "width_of_hyperbolic_range_eV": 0.0, "absorption_of_a_small_sphere_in_water_um2_per_um3": {"400 to 700 nm": 21, "700 to 1350 nm": 4.7}, "mean_interband_ε2_from_800_to_2500_nm": 41}, "ground_state": {"method": "r²SCAN", "program": "dft", "energy_above_hull_meV_per_atom": 67, "magnetic_order": "none"}, "notes_on_the_results": {"notes": ["The free electrons' plasma energy is 4.25 eV (5.1 along a, 3.2 along b and 4.2 along c). The plasmon is given for light polarised along a, where the crystal conducts best. That polarisation's ε₁ first rises through zero at 3.35 eV, but with an ε₂ of 9.1 that is too damped to count as a plasmon. The lowest zero that is sharp, or has little loss, is the plasmon at 19.47 eV.", "For light polarised along a, the ε₂ of the transitions between bands is already over 1 at 0.3 eV, the lowest energy that is looked at, so no onset is given. A clear window, in which it stays under 1 just above the plasmon, is looked for only where the plasmon lies under 5 eV.", "At 633 nm, by axis, ε is −6.4 + 17i along a, −3.8 + 18i along b and −14 + 14i along c. Depending on the polarisation, it reflects 60% along a, 57% along b and 72% along c, a contrast of 15 points.", "The absorption of a small sphere of it in water has no strong, clear peak between 0.5 and 5 eV, but rises to 48 μm² per μm³ by 5 eV. The sphere's plasmon needs ε₁ near −3.5 and a small ε₂.", "From 2.42 eV to 3.34 eV, ε₁ is negative for one polarisation and positive for another, and that is the widest of several such stretches. But to count as hyperbolic it has to be larger in size than ε₂ in both, and no such range is 0.05 eV wide. Within that stretch it comes nearest at 2.69 eV, where ε is −2.5 + 11i along a, 2.2 + 10i along b and −1.7 + 9.4i along c."]}, "run_times": {"this_property": ["r²SCAN single point with independent-particle optics (8 atoms, 576 k-points, 121 bands, k·p interpolation between the k-points): 2.0 min on 4 vCPUs (AMD EPYC)."]}}